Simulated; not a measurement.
{"formula": "Ir3Ga2Al", "space_group": "P4/mmm", "property": "relaxed structure and formation energy", "method": {"name": "r²SCAN", "program": "our DFT code", "known_error": "On alloys and other crystals with few anions or none in our tests, it missed measured formation enthalpies by 0.05 eV per atom and volumes by 1.5% on average. Its competing phases and elements may have used one too. Put on one zero, their energies agreed within 0.13 meV per atom in nine of ten, but about one magnetic run in fifty ended in another state."}, "notes": ["A learned potential took the relaxation's first steps, and DFT finished it. No distortion of lower symmetry was looked for, except any that an order of spins or orbitals brings, so the crystal may be unstable against one.", "The values with spin–orbit coupling rest on a further run, with no atom moved. All the others leave it out. In our tests on six compounds, our DFT code and VASP differed by 0.01 eV per atom on average in the coupling's effect on the formation energy.", "The hull is built from a list of measured and predicted phases of these elements, in the same method. Most of those were relaxed by a learned potential and then loosely by DFT, which in a few left the potential's cell as it was.", "In our tests the cohesive energies of 22 transition metals missed by 0.4 eV per atom on average, and a compound carries its elements' errors in proportion.", "The states at the Fermi level are averaged over about 0.1 eV.", "A label such as Ir1 counts that element's sites, in the structure's order.", "The formation energy is relative to fcc Ir, α-Ga and fcc Al.", "Our list of phases has no other structure of this formula, so none was compared."], "values": {"formation_energy_eV_per_atom": -0.628, "energy_above_hull_meV_per_atom": 12, "cohesive_energy_eV_per_atom": 5.73, "band_gap_eV": 0.0, "states_at_fermi_level_per_eV_per_atom": 0.24, "unenhanced_sommerfeld_coefficient_mJ_per_K2_per_mol_of_atoms": 0.55, "density_g_per_cm3": 15.0, "volume_Å3_per_atom": 13.71, "magnetic_order": "none", "formation_energy_with_spin_orbit_eV_per_atom": -0.599, "band_gap_with_spin_orbit_eV": 0.0, "states_at_fermi_level_with_spin_orbit_per_eV_per_atom": 0.23, "dimensions_of_bonding": 3, "is_polar": false, "nearest_neighbours_Å": {"Ir–Al": 2.6, "Ir–Ga": 2.62}, "neighbours": {"Ir1": "8 Ga at 2.62 Å and 6 Ir (4 at 3.01 and 2 at 3.04 Å)", "Ir2": "4 Al at 2.60 Å, 4 Ga at 2.62 Å and 6 Ir (1 at 2.97, 4 at 3.01 and 1 at 3.04 Å)", "Ga": "8 Ir at 2.62 Å, 1 Al at 3.01 Å and 5 Ga (4 at 3.01 and 1 at 3.03 Å)", "Al": "8 Ir at 2.60 Å, 2 Ga at 3.01 Å and 4 Al at 3.01 Å"}, "lowest_mixture_of_other_formulas": [{"formula": "IrGa", "space_group": "C2/m", "share_of_atoms": 0.667, "formation_energy_eV_per_atom": -0.441, "structure_is_by_analogy": true}, {"formula": "IrAl", "space_group": "Pm-3m", "share_of_atoms": 0.333, "formation_energy_eV_per_atom": -1.037, "structure_is_from": "the Materials Project"}], "energy_above_that_mixture_meV_per_atom": 12}, "structure": {"cell": {"a": 3.015, "c": 9.051}, "sites": [["Ir", "1a", 0, 0, 0], ["Ir", "2g", 0, 0, 0.3358], ["Ga", "2h", 0.5, 0.5, 0.1676], ["Al", "1d", 0.5, 0.5, 0.5]], "relaxed_in": "r²SCAN", "before_relaxation": {"source": "a calculated one from the Alexandria database", "space_group": "P4/mmm", "cell": {"a": 2.972, "c": 9.614}, "sites": [["Ir", "1a", 0, 0, 0], ["Ir", "2g", 0, 0, 0.3386], ["Ga", "2h", 0.5, 0.5, 0.1685], ["Al", "1d", 0.5, 0.5, 0.5]]}}, "notes_on_the_results": {"notes": ["The IrGa in the mixture lies 11 meV per atom below a measured form, which is in space group Pm-3m (COD 1523837).", "The relaxed crystal is itself among the listed phases, one from Alexandria.", "No lower state came from starting with parallel spins.", "Its electrons could fill whole bands, but these overlap the next by at least 0.75 eV."]}, "run_times": {"relaxation_and_ground_state": ["The learned potential PET-MAD, first guess at the structure, which DFT may not use (6 atoms): 13 s on 4 vCPUs (Intel Xeon).", "Our DFT code, r²SCAN single point, 5 runs (6 atoms): from 7 s (384 k-points, light settings) to 10 s (1,024 k-points) on 4 vCPUs (AMD EPYC), summing to 45 s.", "Our DFT code, r²SCAN relaxation (6 atoms, 432 k-points, 5 steps): 9 s on 4 vCPUs (AMD EPYC).", "Our DFT code, r²SCAN single point with band energies (6 atoms, 486 k-points, bands at 247 k-points): 15 s on 4 vCPUs (AMD EPYC).", "Our DFT code, r²SCAN single point with density of states (6 atoms, 288 k-points, 2,304-point k-mesh for the density of states): 16 s on 4 vCPUs (AMD EPYC).", "Our DFT code, r²SCAN+SOC single point with density of states (6 atoms, 288 k-points, 2,304-point k-mesh for the density of states): 13 s on 16 vCPUs (AMD EPYC).", "Together these used 10 vCPU-minutes."]}}